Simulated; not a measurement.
{"material": "amorphous Si₆₆B₁₉Ge₁₅ oxide", "nominal_atomic_percent": {"B": 6.54, "Ge": 5.16, "O": 65.58, "Si": 22.72}, "how_its_cells_were_made": "The learned potential PET-MAD-S 1.6 cooled 6 melts of about 99 atoms (starting temperature 4200 to 4500 K) at 110 to 120 K/ps, with its pressure corrected to DFT's, to 45% of their starting temperature, and then to 300 K in a few ps. VASP, in r²SCAN+rVV10 without spin, then relaxed each glass's atoms and volume at 0 K. Springs kept the hot anions from pairing. So fast a quench leaves more disorder than a real glass has, and the composition may really crystallise or unmix.", "caution": "Some of these results are doubtful; see the notes after them.", "cells": 6, "density": {"method": "The volume that VASP's r²SCAN+rVV10 gave after the learned potential's quench.", "known_error": "It was 4% from the measured density (root mean square) in 45 oxide glasses and dense films.", "caution": "Some of these results are doubtful; see the notes after them.", "g_per_cm3": 2.34, "notes_on_the_results": {"caution": ["In cell 5, 10% of the volume lies over 2.2 Å from any atom, where another cell of this glass has 4%. Such holes can put the density, the conductivity and the dielectric constants far under a dense film's."]}}, "thermal_conductivity": {"method": "Calculated by the harmonic theory of Allen and Feldman, in r²SCAN+rVV10 without spin, by our plane-wave PAW DFT code. That relaxed each cell's atoms again at its volume, to 0.003 eV/Å, and found its force constants by perturbation theory, at 500 eV and Γ. They were interpolated to 4×4×4 wavevectors, with the long-ranged forces of the Born charges. A mode's diffusivity sums its couplings to the others by the heat flux, and we gave that sum's delta function a Gaussian's standard deviation of 1.5 to 1.6 meV, which is four spacings of the lower half of the modes. The modes have Bose–Einstein statistics, and the structure is frozen at every temperature. Anharmonicity, the long free paths of sound waves, any electrons' heat and a film's interfaces are left out.", "known_error": "It usually reads low, and it failed its check on films. For about 55 bulk oxide glasses at room temperature, it gave a median 0.8 of the measured value, and 0.65 to 1.1 for eight in ten. About a quarter of those were measured as diffusivities, which we multiplied by our own heat capacities. For 19 oxide and nitride films the median was 0.8 too, but that range was 0.5 to 1.6, and it predicted the changes between one laboratory's films no better than assuming none. In–Zn and In–Ga–Zn oxides read 0.45 to 0.75, and no oxide of Hf or Zr could be checked. Other temperatures are nearly unchecked, and the cold values can be much lower still, as Si₃N₄'s was at 100 K.", "numerical_tests": "In tests on three to fourteen oxide cells each, other k-points, a higher cutoff or HSE06 moved the value at 300 K by under 2%. Twice the atoms moved Al₂O₃'s by 2%, and SiO₂'s by −1 ± 8%. VASP's force constants, with our own sum, agreed within 3% in two cells.", "cautions": ["Some of these results are doubtful; see the notes after them."], "at_300_k_w_per_m_k": 0.758, "its_standard_error_over_the_cells": 0.03, "by_cell_at_300_k_w_per_m_k": {"1": 0.669, "2": 0.802, "3": 0.668, "4": 0.759, "5": 0.812, "6": 0.84}, "thermal_diffusivity_at_300_k_mm2_per_s": 0.468, "by_temperature_w_per_m_k": {"100 K": 0.423, "150 K": 0.558, "200 K": 0.647, "250 K": 0.711, "300 K": 0.758, "400 K": 0.825, "500 K": 0.868, "600 K": 0.896}, "notes_on_the_results": {"cautions": ["In cell 2, some interpolated modes away from Γ are imaginary, and are left out."]}}, "minimum_thermal_conductivity": {"method": "Cahill and Pohl's formula, for comparison, with the speeds of sound from Voigt's averages of VASP's r²SCAN+rVV10 elastic constants. For those a learned potential proposed how the ions follow a strain.", "known_error": "For about 75 oxides and nitrides, the value at 300 K was a median 1.0 times the measured one, and 0.7 to 1.6 for eight in ten. Such cells' Young's moduli average about a fifth under the measured ones, so the speeds are probably a tenth low.", "longitudinal_and_transverse_speeds_km_per_s": [4.75, 2.77], "at_300_k_w_per_m_k": 0.84, "at_high_temperature_w_per_m_k": 0.92}, "thermodynamics": {"method": "Our harmonic sums over the same r²SCAN+rVV10 modes of our DFT code, at constant volume.", "known_error": "They weren't checked against measurements. They leave out anharmonicity, expansion, the glass transition and the configurational entropy.", "heat_capacity_j_per_g_k": {"100 K": 0.264, "150 K": 0.4, "200 K": 0.514, "250 K": 0.611, "300 K": 0.692, "400 K": 0.819, "500 K": 0.907, "600 K": 0.968}, "vibrational_entropy_at_300_k_j_per_k_and_mole_of_atoms": 15.0, "zero_point_energy_mev_per_atom": 105.0}, "vibrations": {"method": "Our sums over the same harmonic r²SCAN+rVV10 modes and Allen–Feldman diffusivities of our DFT code, with the cells pooled. A participation ratio is 1 where all atoms share a mode's energy equally.", "known_error": "They weren't checked against measurements. In four cells of various glasses, VASP's wavenumbers agreed within about 5 cm⁻¹ (root mean square). So small a cell describes the lowest band poorly, and overstates a localised mode's participation ratio.", "columns": ["per cent of the modes", "their mean diffusivity in mm²/s", "per cent of the conductivity at 300 K", "their mean participation ratio at Γ", "per cent of the infrared intensity at Γ, by the Born charges of every cell"], "by_wavenumber_per_cm": {"0 to 100": [7.8, 0.878, 24.5, 0.45, 0.0], "100 to 200": [11.4, 0.731, 28.8, 0.46, 0.3], "200 to 300": [12.2, 0.498, 19.5, 0.44, 1.3], "300 to 400": [11.8, 0.35, 11.9, 0.42, 3.8], "400 to 500": [9.9, 0.263, 6.6, 0.4, 7.2], "500 to 600": [5.6, 0.206, 2.4, 0.32, 2.5], "600 to 700": [6.9, 0.188, 2.2, 0.25, 3.5], "700 to 800": [5.9, 0.206, 1.6, 0.26, 3.1], "800 to 900": [4.9, 0.111, 0.6, 0.17, 5.2], "900 to 1000": [4.6, 0.069, 0.3, 0.1, 13.1], "1000 to 1100": [7.3, 0.177, 0.8, 0.17, 30.7], "1100 to 1200": [6.2, 0.22, 0.6, 0.16, 11.4], "1200 to 1300": [1.6, 0.158, 0.1, 0.1, 2.8], "1300 to 1400": [2.2, 0.146, 0.1, 0.06, 9.2], "1400 to 1500": [1.3, 0.164, 0.0, 0.04, 4.9], "1500 to 1600": [0.2, 0.029, 0.0, 0.02, 0.7], "2000 to 2100": [0.1, 0.009, 0.0, 0.02, 0.4]}}, "dielectric_response": {"method": "Perturbation theory in r²SCAN+rVV10 by our DFT code, on a shifted 2×2×2 mesh, with the ions' part from the harmonic modes at Γ. One soft mode can dominate that part in a cell, so these are medians over every cell.", "known_error": "These weren't themselves checked against measurements. In 356 oxide cells both constants were a median 2% above those of a method in VASP, whose static constant erred by about 25% against measured oxides. That one was 1.6 to 1.8 times too high for five of nine films with much La or Zr, and only 0.4 to 0.6 of the four highest measured constants, those of Nb₂O₅, SrTa₂O₆, LaLuO₃ and a bismuth borate.", "electronic_dielectric_constant": 2.15, "static_dielectric_constant": 3.85, "mean_born_charges_e": {"B": 2.11, "Ge": 3.19, "O": -1.59, "Si": 3.24}}, "notes_on_the_results": {"caution": ["In these cells, as last relaxed in r²SCAN+rVV10 by our DFT code, boron has only two neighbours within 2 Å at 2 of 38 sites. The learned potential's fast quench often leaves such atoms, which a real glass needn't have. In r²SCAN+rVV10, cells with them typically have a harmonic mode at 1,800 to 2,100 cm⁻¹, which cells without them lack."]}, "run_times": ["r²SCAN+rVV10 relaxation, perturbation theory with a field and Allen–Feldman sums in our DFT code, 6 runs (96 to 101 atoms): 416 to 756 s each on 16 vCPUs (AMD EPYC)."]}